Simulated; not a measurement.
{"series": "Selective deposition: a layer of pyridine on each surface", "what_changes": "the surface", "about": "These values are gathered from the members' own records, and the series may have further members that aren't given here. A pair of members is compared in the methods that have both. The methods disagree on it if two put it in opposite orders, each by more than any stated margin, and it's otherwise too close to tell if one is within that margin. Signs are counted likewise. A percentage is null where the mean size is within the margin. Agreement between methods doesn't show that they're right.", "quantities": [{"quantity": "the energy of adding the first molecule, in eV", "methods_and_checks": [{"for": ["a disordered RuO₂ layer on Ru(0001), with 3.8 OH per nm² (a model of ruthenium's native oxide)", "bare C54-TiSi₂(001)", "bare Cu(111)", "bare Mo(110)", "bare Pt(111)", "bare Ru(0001)", "bare TiN(100)", "bare W(110)", "bare cubic TaN(100), distorted"], "about": "Plane-wave PAW DFT on slabs in the DFT code, with no zero-point terms. Learned potentials proposed the packings, r²SCAN+rVV10 relaxed them, and any other method is a single point on those. Each energy is that of its own equation, and the full layer is by our own criterion. A lower packing may exist. This method's transition states missed our check against measurements: r²SCAN+rVV10 put 18 of 19, mostly of small molecules on silicon and metals, lower against the gas than experiments do, and was off by 0.38 eV on average (76% of their mean size, or 3.7 decades in a rate at 250 °C), and rev-vdW-DF2 by 0.30 eV (59%). A second check judged r²SCAN+rVV10's mean errors by pass marks that we fixed beforehand. Its measurements are mostly of small molecules, and its desorptions mostly of weakly bound ones, near 200 K. The 55 free-energy barriers to desorption from metals were 22% off, mostly too high, which passes, but is no better than guessing one value for all (rev-vdW-DF2 was 30% off, mostly too low, and misses). Without Au and Ag r²SCAN+rVV10's error is 32%, which would miss. The 31 on bare oxides and graphite were 18% off, which passes (rev-vdW-DF2 was 29% off, and misses). The 20 prefactors of desorption were 1.5 decades off, mostly too high, which only just passes, but is no better than guessing one value for all. The 16 free-energy barriers to a first reaction on metals were 26% off, mostly too low, which misses (rev-vdW-DF2 was 26% off, mostly too low, and misses). The 14 free-energy barriers to a layer's decomposition on metals were 51% off, mostly too high, which misses, and is no better than guessing one value for all (rev-vdW-DF2 was 50% off, and misses). The worst was four times too high, in a perfect layer that left its fragments no free site, and 3 more layers gave no value. The 10 chances that a precursor reacts at a collision were 4.2 decades off, too high in 8, which misses, and is no better than guessing one value for all (rev-vdW-DF2 was 4.0 decades off, too high in 8, and misses). About half of those references are our estimates from the dose that saturates a face, whereas the calculation is for its best site. The 12 chances that H₂ or CH₄ reacts at a collision with a metal were 1.6 decades off, too high in 12, which passes (rev-vdW-DF2 was 1.0 decades off, too high in 10, and passes). The 43 full layers' densities were 27% off, which misses. On metals the outcome was right for 42 of 43 molecules that react on heating, and 18 of 27 that leave whole, which misses. Another 5 of its slowest cases hadn't ended. No rate was checked for a precursor of Mo, Ru or Hf, on a native oxide, or for any precursor on a layer. The agreement is also counted without RPBE, for lack of a dispersion term. These are calculated steps on ideal slabs, and no forecast of whether or where a film grows, even where the methods agree. A rule that we built on such steps called 22 of 50 published cases of selective deposition rightly (44%), where always saying “no selectivity” gets 25."}, {"for": ["amorphous Al₂O₃ with 7.2 OH per nm²", "amorphous HfO₂ with 6.7 OH per nm²", "amorphous MoO₃ with 4.1 OH per nm² (a model of molybdenum's native oxide)", "amorphous SiO₂ with 4.1 OH per nm²", "amorphous Ta₂O₅ with 4.7 OH per nm²", "amorphous TiO₂ with 4.1 OH per nm²", "amorphous WO₃ with 4.1 OH per nm² (a model of tungsten's native oxide)", "hydroxylated monoclinic ZrO₂(-111), with 4.5 bridging OH per nm²", "wurtzite CoO(0001) with 5.7 bridging OH per nm² (a model of cobalt's native oxide)"], "about": "Plane-wave PAW DFT on slabs in the DFT code, with no zero-point terms. Learned potentials proposed the packings, r²SCAN+rVV10 relaxed them, and any other method is a single point on those. Each energy is that of its own equation, and the full layer is by our own criterion. A lower packing may exist. This method's transition states missed our check against measurements: r²SCAN+rVV10 put 18 of 19, mostly of small molecules on silicon and metals, lower against the gas than experiments do, and was off by 0.38 eV on average (76% of their mean size, or 3.7 decades in a rate at 250 °C), and rev-vdW-DF2 by 0.30 eV (59%). A second check judged r²SCAN+rVV10's mean errors by pass marks that we fixed beforehand. Its measurements are mostly of small molecules, and its desorptions mostly of weakly bound ones, near 200 K. The 55 free-energy barriers to desorption from metals were 22% off, mostly too high, which passes, but is no better than guessing one value for all (rev-vdW-DF2 was 30% off, mostly too low, and misses). Without Au and Ag r²SCAN+rVV10's error is 32%, which would miss. The 31 on bare oxides and graphite were 18% off, which passes (rev-vdW-DF2 was 29% off, and misses). The 20 prefactors of desorption were 1.5 decades off, mostly too high, which only just passes, but is no better than guessing one value for all. The 16 free-energy barriers to a first reaction on metals were 26% off, mostly too low, which misses (rev-vdW-DF2 was 26% off, mostly too low, and misses). The 14 free-energy barriers to a layer's decomposition on metals were 51% off, mostly too high, which misses, and is no better than guessing one value for all (rev-vdW-DF2 was 50% off, and misses). The worst was four times too high, in a perfect layer that left its fragments no free site, and 3 more layers gave no value. The 10 chances that a precursor reacts at a collision were 4.2 decades off, too high in 8, which misses, and is no better than guessing one value for all (rev-vdW-DF2 was 4.0 decades off, too high in 8, and misses). About half of those references are our estimates from the dose that saturates a face, whereas the calculation is for its best site. The 12 chances that H₂ or CH₄ reacts at a collision with a metal were 1.6 decades off, too high in 12, which passes (rev-vdW-DF2 was 1.0 decades off, too high in 10, and passes). The 43 full layers' densities were 27% off, which misses. On metals the outcome was right for 42 of 43 molecules that react on heating, and 18 of 27 that leave whole, which misses. Another 5 of its slowest cases hadn't ended. No rate was checked for a precursor of Mo, Ru or Hf, on a native oxide, or for any precursor on a layer. These are calculated steps on ideal slabs, and no forecast of whether or where a film grows, even where the methods agree. A rule that we built on such steps called 22 of 50 published cases of selective deposition rightly (44%), where always saying “no selectivity” gets 25."}], "members": [{"member": "a disordered RuO₂ layer on Ru(0001), with 3.8 OH per nm² (a model of ruthenium's native oxide)", "note": "pyridine → pyridine*, up to 1.9 per nm². Its own record lists a doubt.", "r²SCAN+rVV10": -1.69, "rev-vdW-DF2": -1.49, "optB88-vdW": -1.62, "RPBE": -0.61}, {"member": "amorphous Al₂O₃ with 7.2 OH per nm²", "note": "pyridine → pyridine*, up to 0.9 per nm². Its own record lists a doubt.", "r²SCAN+rVV10": -1.46, "rev-vdW-DF2": -1.35, "optB88-vdW": -1.49, "HSE06-D3(BJ)": -1.44, "ωB97M-V": -1.48}, {"member": "amorphous HfO₂ with 6.7 OH per nm²", "note": "pyridine → pyridine*, up to 1.7 per nm². Its own record lists a doubt.", "r²SCAN+rVV10": -1.37, "rev-vdW-DF2": -1.19, "optB88-vdW": -1.4, "HSE06-D3(BJ)": -1.48, "ωB97M-V": -1.47}, {"member": "amorphous MoO₃ with 4.1 OH per nm² (a model of molybdenum's native oxide)", "note": "pyridine → C₅H₄N* + H*, up to 2.0 per nm². Its own record lists a doubt.", "r²SCAN+rVV10": -1.85, "rev-vdW-DF2": -1.65, "optB88-vdW": -1.77, "HSE06-D3(BJ)": -2.21}, {"member": "amorphous SiO₂ with 4.1 OH per nm²", "note": "pyridine → pyridine*, up to 2.1 per nm². Its own record lists a doubt.", "r²SCAN+rVV10": -1.17, "rev-vdW-DF2": -1.15, "optB88-vdW": -1.32, "HSE06-D3(BJ)": -1.28, "ωB97M-V": -1.12}, {"member": "amorphous Ta₂O₅ with 4.7 OH per nm²", "note": "pyridine → pyridine*, up to 1.6 per nm². Its own record lists a doubt.", "r²SCAN+rVV10": -1.49, "rev-vdW-DF2": -1.39, "optB88-vdW": -1.6, "HSE06-D3(BJ)": -1.55, "ωB97M-V": -1.54}, {"member": "amorphous TiO₂ with 4.1 OH per nm²", "note": "pyridine + H* → C₅H₆N*, up to 1.4 per nm². Its own record lists a doubt.", "r²SCAN+rVV10": -1.44, "rev-vdW-DF2": -1.4, "optB88-vdW": -1.61, "HSE06-D3(BJ)": -1.61, "ωB97M-V": -1.45}, {"member": "amorphous WO₃ with 4.1 OH per nm² (a model of tungsten's native oxide)", "note": "pyridine + H* → C₅H₆N*, up to 1.4 per nm². Its own record lists a doubt.", "r²SCAN+rVV10": -1.38, "rev-vdW-DF2": -1.32, "optB88-vdW": -1.51, "HSE06-D3(BJ)": -1.32, "ωB97M-V": -1.32}, {"member": "bare C54-TiSi₂(001)", "note": "pyridine → C₅H₄N* + H*, up to 3.8 per nm².", "r²SCAN+rVV10": -1.58, "rev-vdW-DF2": -1.39, "optB88-vdW": -1.5, "RPBE": 0.0}, {"member": "bare Cu(111)", "note": "pyridine → C₅H₄N* + ½ H₂ (scission of one of its C–H bonds), up to 4.7 per nm². Its own record lists a doubt.", "r²SCAN+rVV10": -0.44, "rev-vdW-DF2": -0.2, "optB88-vdW": -0.22, "RPBE": 0.77}, {"member": "bare Mo(110)", "note": "pyridine → C₅H₄N* + ½ H₂ (scission of one of its C–H bonds), up to 4.6 per nm².", "r²SCAN+rVV10": -2.46, "rev-vdW-DF2": -2.28, "optB88-vdW": -2.1, "RPBE": -0.76}, {"member": "bare Pt(111)", "note": "pyridine → C₅H₄N* + ½ H₂ (scission of one of its C–H bonds), up to 4.2 per nm².", "r²SCAN+rVV10": -1.65, "rev-vdW-DF2": -1.4, "optB88-vdW": -1.38, "RPBE": -0.37}, {"member": "bare Ru(0001)", "note": "pyridine → C₅H₄N* + ½ H₂ (scission of one of its C–H bonds), up to 5.1 per nm².", "r²SCAN+rVV10": -1.98, "rev-vdW-DF2": -1.7, "optB88-vdW": -1.46, "RPBE": -0.03}, {"member": "bare TiN(100)", "note": "pyridine → C₅H₄N* + ½ H₂ (scission of one of its C–H bonds on the face's metal atoms), up to 4.5 per nm². Its own record lists a doubt.", "r²SCAN+rVV10": -0.8, "rev-vdW-DF2": -0.61, "optB88-vdW": -0.74, "RPBE": 0.19}, {"member": "bare W(110)", "note": "pyridine → C₅H₄N* + ½ H₂ (scission of one of its C–H bonds), up to 4.7 per nm².", "r²SCAN+rVV10": -2.52, "rev-vdW-DF2": -2.24, "optB88-vdW": -2.05, "RPBE": -0.77}, {"member": "bare cubic TaN(100), distorted", "note": "pyridine → C₅H₄N* + ½ H₂ (scission of one of its C–H bonds on the face's metal atoms), up to 5.2 per nm². Its own record lists a doubt. Our TaN(100) has only three planes, which may be too few. ", "r²SCAN+rVV10": -2.0, "rev-vdW-DF2": -1.81, "optB88-vdW": -1.91, "RPBE": -0.92}, {"member": "hydroxylated monoclinic ZrO₂(-111), with 4.5 bridging OH per nm²", "note": "pyridine → pyridine*, up to 3.8 per nm². Its own record lists a doubt.", "r²SCAN+rVV10": -1.19, "rev-vdW-DF2": -1.05, "optB88-vdW": -1.19, "HSE06-D3(BJ)": -1.26, "ωB97M-V": -1.26}]}, {"quantity": "the mean energy of adding a molecule, up to the full layer, in eV", "methods_and_checks": [{"for": ["a disordered RuO₂ layer on Ru(0001), with 3.8 OH per nm² (a model of ruthenium's native oxide)", "bare C54-TiSi₂(001)", "bare Cu(111)", "bare Mo(110)", "bare Pt(111)", "bare Ru(0001)", "bare TiN(100)", "bare W(110)", "bare cubic TaN(100), distorted"], "about": "Plane-wave PAW DFT on slabs in the DFT code, with no zero-point terms. Learned potentials proposed the packings, r²SCAN+rVV10 relaxed them, and any other method is a single point on those. Each energy is that of its own equation, and the full layer is by our own criterion. A lower packing may exist. This method's transition states missed our check against measurements: r²SCAN+rVV10 put 18 of 19, mostly of small molecules on silicon and metals, lower against the gas than experiments do, and was off by 0.38 eV on average (76% of their mean size, or 3.7 decades in a rate at 250 °C), and rev-vdW-DF2 by 0.30 eV (59%). A second check judged r²SCAN+rVV10's mean errors by pass marks that we fixed beforehand. Its measurements are mostly of small molecules, and its desorptions mostly of weakly bound ones, near 200 K. The 55 free-energy barriers to desorption from metals were 22% off, mostly too high, which passes, but is no better than guessing one value for all (rev-vdW-DF2 was 30% off, mostly too low, and misses). Without Au and Ag r²SCAN+rVV10's error is 32%, which would miss. The 31 on bare oxides and graphite were 18% off, which passes (rev-vdW-DF2 was 29% off, and misses). The 20 prefactors of desorption were 1.5 decades off, mostly too high, which only just passes, but is no better than guessing one value for all. The 16 free-energy barriers to a first reaction on metals were 26% off, mostly too low, which misses (rev-vdW-DF2 was 26% off, mostly too low, and misses). The 14 free-energy barriers to a layer's decomposition on metals were 51% off, mostly too high, which misses, and is no better than guessing one value for all (rev-vdW-DF2 was 50% off, and misses). The worst was four times too high, in a perfect layer that left its fragments no free site, and 3 more layers gave no value. The 10 chances that a precursor reacts at a collision were 4.2 decades off, too high in 8, which misses, and is no better than guessing one value for all (rev-vdW-DF2 was 4.0 decades off, too high in 8, and misses). About half of those references are our estimates from the dose that saturates a face, whereas the calculation is for its best site. The 12 chances that H₂ or CH₄ reacts at a collision with a metal were 1.6 decades off, too high in 12, which passes (rev-vdW-DF2 was 1.0 decades off, too high in 10, and passes). The 43 full layers' densities were 27% off, which misses. On metals the outcome was right for 42 of 43 molecules that react on heating, and 18 of 27 that leave whole, which misses. Another 5 of its slowest cases hadn't ended. No rate was checked for a precursor of Mo, Ru or Hf, on a native oxide, or for any precursor on a layer. The agreement is also counted without RPBE, for lack of a dispersion term. These are calculated steps on ideal slabs, and no forecast of whether or where a film grows, even where the methods agree. A rule that we built on such steps called 22 of 50 published cases of selective deposition rightly (44%), where always saying “no selectivity” gets 25."}, {"for": ["amorphous Al₂O₃ with 7.2 OH per nm²", "amorphous HfO₂ with 6.7 OH per nm²", "amorphous MoO₃ with 4.1 OH per nm² (a model of molybdenum's native oxide)", "amorphous SiO₂ with 4.1 OH per nm²", "amorphous Ta₂O₅ with 4.7 OH per nm²", "amorphous TiO₂ with 4.1 OH per nm²", "amorphous WO₃ with 4.1 OH per nm² (a model of tungsten's native oxide)", "hydroxylated monoclinic ZrO₂(-111), with 4.5 bridging OH per nm²", "wurtzite CoO(0001) with 5.7 bridging OH per nm² (a model of cobalt's native oxide)"], "about": "Plane-wave PAW DFT on slabs in the DFT code, with no zero-point terms. Learned potentials proposed the packings, r²SCAN+rVV10 relaxed them, and any other method is a single point on those. Each energy is that of its own equation, and the full layer is by our own criterion. A lower packing may exist. This method's transition states missed our check against measurements: r²SCAN+rVV10 put 18 of 19, mostly of small molecules on silicon and metals, lower against the gas than experiments do, and was off by 0.38 eV on average (76% of their mean size, or 3.7 decades in a rate at 250 °C), and rev-vdW-DF2 by 0.30 eV (59%). A second check judged r²SCAN+rVV10's mean errors by pass marks that we fixed beforehand. Its measurements are mostly of small molecules, and its desorptions mostly of weakly bound ones, near 200 K. The 55 free-energy barriers to desorption from metals were 22% off, mostly too high, which passes, but is no better than guessing one value for all (rev-vdW-DF2 was 30% off, mostly too low, and misses). Without Au and Ag r²SCAN+rVV10's error is 32%, which would miss. The 31 on bare oxides and graphite were 18% off, which passes (rev-vdW-DF2 was 29% off, and misses). The 20 prefactors of desorption were 1.5 decades off, mostly too high, which only just passes, but is no better than guessing one value for all. The 16 free-energy barriers to a first reaction on metals were 26% off, mostly too low, which misses (rev-vdW-DF2 was 26% off, mostly too low, and misses). The 14 free-energy barriers to a layer's decomposition on metals were 51% off, mostly too high, which misses, and is no better than guessing one value for all (rev-vdW-DF2 was 50% off, and misses). The worst was four times too high, in a perfect layer that left its fragments no free site, and 3 more layers gave no value. The 10 chances that a precursor reacts at a collision were 4.2 decades off, too high in 8, which misses, and is no better than guessing one value for all (rev-vdW-DF2 was 4.0 decades off, too high in 8, and misses). About half of those references are our estimates from the dose that saturates a face, whereas the calculation is for its best site. The 12 chances that H₂ or CH₄ reacts at a collision with a metal were 1.6 decades off, too high in 12, which passes (rev-vdW-DF2 was 1.0 decades off, too high in 10, and passes). The 43 full layers' densities were 27% off, which misses. On metals the outcome was right for 42 of 43 molecules that react on heating, and 18 of 27 that leave whole, which misses. Another 5 of its slowest cases hadn't ended. No rate was checked for a precursor of Mo, Ru or Hf, on a native oxide, or for any precursor on a layer. These are calculated steps on ideal slabs, and no forecast of whether or where a film grows, even where the methods agree. A rule that we built on such steps called 22 of 50 published cases of selective deposition rightly (44%), where always saying “no selectivity” gets 25."}], "members": [{"member": "a disordered RuO₂ layer on Ru(0001), with 3.8 OH per nm² (a model of ruthenium's native oxide)", "note": "pyridine → pyridine*, up to 1.9 per nm². Its own record lists a doubt.", "r²SCAN+rVV10": -1.57, "rev-vdW-DF2": -1.31, "optB88-vdW": -1.45, "RPBE": -0.09}, {"member": "amorphous Al₂O₃ with 7.2 OH per nm²", "note": "pyridine → pyridine*, up to 0.9 per nm². Its own record lists a doubt.", "r²SCAN+rVV10": -1.46, "rev-vdW-DF2": -1.35, "optB88-vdW": -1.49, "HSE06-D3(BJ)": -1.44, "ωB97M-V": -1.48}, {"member": "amorphous HfO₂ with 6.7 OH per nm²", "note": "pyridine → pyridine*, up to 1.7 per nm². Its own record lists a doubt.", "r²SCAN+rVV10": -1.14, "rev-vdW-DF2": -0.97, "optB88-vdW": -1.16, "HSE06-D3(BJ)": -1.18, "ωB97M-V": -1.2}, {"member": "amorphous MoO₃ with 4.1 OH per nm² (a model of molybdenum's native oxide)", "note": "pyridine → C₅H₄N* + H*, up to 2.0 per nm². Its own record lists a doubt.", "r²SCAN+rVV10": -1.36, "rev-vdW-DF2": -1.01, "optB88-vdW": -1.17, "HSE06-D3(BJ)": -1.77}, {"member": "amorphous SiO₂ with 4.1 OH per nm²", "note": "pyridine → pyridine*, up to 2.1 per nm². Its own record lists a doubt.", "r²SCAN+rVV10": -0.95, "rev-vdW-DF2": -0.91, "optB88-vdW": -1.07, "HSE06-D3(BJ)": -1.0, "ωB97M-V": -0.92}, {"member": "amorphous Ta₂O₅ with 4.7 OH per nm²", "note": "pyridine → pyridine*, up to 1.6 per nm². Its own record lists a doubt.", "r²SCAN+rVV10": -1.4, "rev-vdW-DF2": -1.28, "optB88-vdW": -1.48, "HSE06-D3(BJ)": -1.43, "ωB97M-V": -1.46}, {"member": "amorphous TiO₂ with 4.1 OH per nm²", "note": "pyridine + H* → C₅H₆N*, up to 1.4 per nm². Its own record lists a doubt.", "r²SCAN+rVV10": -1.25, "rev-vdW-DF2": -1.18, "optB88-vdW": -1.39, "HSE06-D3(BJ)": -1.37, "ωB97M-V": -1.25}, {"member": "amorphous WO₃ with 4.1 OH per nm² (a model of tungsten's native oxide)", "note": "pyridine + H* → C₅H₆N*, up to 1.4 per nm². Its own record lists a doubt.", "r²SCAN+rVV10": -1.22, "rev-vdW-DF2": -1.16, "optB88-vdW": -1.33, "HSE06-D3(BJ)": -1.2, "ωB97M-V": -1.15}, {"member": "bare C54-TiSi₂(001)", "note": "pyridine → C₅H₄N* + H*, up to 3.8 per nm².", "r²SCAN+rVV10": -1.42, "rev-vdW-DF2": -1.33, "optB88-vdW": -1.42, "RPBE": 0.02}, {"member": "bare Cu(111)", "note": "pyridine → C₅H₄N* + ½ H₂ (scission of one of its C–H bonds), up to 4.7 per nm². Its own record lists a doubt.", "r²SCAN+rVV10": -0.34, "rev-vdW-DF2": -0.08, "optB88-vdW": -0.15, "RPBE": 1.25}, {"member": "bare Mo(110)", "note": "pyridine → C₅H₄N* + ½ H₂ (scission of one of its C–H bonds), up to 4.6 per nm².", "r²SCAN+rVV10": -1.91, "rev-vdW-DF2": -1.75, "optB88-vdW": -1.75, "RPBE": -0.28}, {"member": "bare Pt(111)", "note": "pyridine → C₅H₄N* + ½ H₂ (scission of one of its C–H bonds), up to 4.2 per nm².", "r²SCAN+rVV10": -1.31, "rev-vdW-DF2": -1.06, "optB88-vdW": -1.08, "RPBE": 0.28}, {"member": "bare Ru(0001)", "note": "pyridine → C₅H₄N* + ½ H₂ (scission of one of its C–H bonds), up to 5.1 per nm².", "r²SCAN+rVV10": -1.51, "rev-vdW-DF2": -1.32, "optB88-vdW": -1.34, "RPBE": 0.23}, {"member": "bare TiN(100)", "note": "pyridine → C₅H₄N* + ½ H₂ (scission of one of its C–H bonds on the face's metal atoms), up to 4.5 per nm². Its own record lists a doubt.", "r²SCAN+rVV10": -0.82, "rev-vdW-DF2": -0.62, "optB88-vdW": -0.81, "RPBE": 0.6}, {"member": "bare W(110)", "note": "pyridine → C₅H₄N* + ½ H₂ (scission of one of its C–H bonds), up to 4.7 per nm².", "r²SCAN+rVV10": -1.84, "rev-vdW-DF2": -1.67, "optB88-vdW": -1.67}, {"member": "bare cubic TaN(100), distorted", "note": "pyridine → C₅H₄N* + ½ H₂ (scission of one of its C–H bonds on the face's metal atoms), up to 5.2 per nm². Its own record lists a doubt. Our TaN(100) has only three planes, which may be too few. ", "r²SCAN+rVV10": -1.84, "rev-vdW-DF2": -1.67, "optB88-vdW": -1.83}, {"member": "hydroxylated monoclinic ZrO₂(-111), with 4.5 bridging OH per nm²", "note": "pyridine → pyridine*, up to 3.8 per nm². Its own record lists a doubt.", "r²SCAN+rVV10": -1.19, "rev-vdW-DF2": -1.05, "optB88-vdW": -1.24, "HSE06-D3(BJ)": -1.28, "ωB97M-V": -1.27}]}]}